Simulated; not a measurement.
{"defect": "Ge in place of Si", "place": "5.2 Å into the amorphous SiO₂ from interface 1, Si(001) under SiO₂", "stack": "SiO₂ on Si(001) (model 2)", "series": ["Ge on the Si site of amorphous SiO₂ in a stack of SiO₂ on Si(001) (model 2), by its depth at interface 1, Si(001) under SiO₂"], "model": "The clean cell has 257 atoms and is 12.2 × 12.2 Å in the plane. It repeats 18 Å of Si and 12 Å of amorphous SiO₂, with no vacuum. In the plane the Si has r²SCAN's lattice constant (a = 5.444 Å). The film is one small, fully bonded network of about 2.2 g/cm³, which stands in for the glass. The channel's atoms with one, two and three bonds to O number 5, 4 and 3 at interface 1, and 3, 4 and 5 at interface 2. The cell is one of 48 networks that were annealed by switching bonds under a model of springs, with six H atoms on chosen sorts of site. The learned potential PET-MAD relaxed the lowest, and r²SCAN chose among eight for a low energy, a clean gap, a small field in the channel and a usual density. The cell was aged until 47 anneals and pushes with PET-MAD proposed nothing that r²SCAN put 0.01 eV lower. r²SCAN then relaxed its atoms and its period. A real interface has many local structures, and this is only one.", "method": "Plane-wave PAW DFT in our DFT code, with waves that fade out about a cutoff of 510 eV and end at 561, the one k-point (¼, ¼, ¼) and 0.01 eV of Gaussian smearing. The meta-GGA r²SCAN and the screened hybrid HSE06 each relaxed all the atoms, at a fixed lattice. The learned potential PET-MAD, which knows no charge, relaxed 48 starts near this site and proposed 10 forms. Rough neutral single points, and then the relaxed states' orbitals, suggested which charges could be stable with the Fermi level between about -1.6 and 2.7 eV on HSE06's scale below. No charge past ±4 was tried, nor past ±2 in a cell that differs from the clean one only by an O atom or an added H. r²SCAN relaxed the likeliest forms, and some that were built by rule, with the charge 0 or −1. In each charge that it held, it also relaxed any new form among the lowest two that another learned potential found from those forms and 32 or more distortions. That search had two rounds, whose starts and forms are counted together, repeats included. The second had more and other distortions, and handed up to twice as many forms to r²SCAN. HSE06 relaxed the lowest of them and further starts, with the charge 0 or −1. Each charge's lowest state was then solved again, in every functional, with a free spin and a search for lower electronic states. A charge counts only if it stays at the defect. Its periodic images are removed by this study's own solution of Komsa and Pasquarello's model, with a Gaussian charge and a fitted dipole between layers of calculated permittivity, lined up at the far atoms. As a check, HSE06 relaxed each state again in a cell of twice the area, without that search. A layer's band edges are calculated apart, in the same functional on a k-mesh, and lined up by the potential at its inner atoms. They are the bulk material's, and lack a thin layer's confinement, though a monolayer's are those of the lone sheet. A crystal's have r²SCAN's shift from spin–orbit coupling, which nothing else has, and a glass's lie in the tails of its bands. No energy has vibrations or temperature.", "known_errors": "Against 10 measured levels of dangling bonds at Si and SiC under SiO₂, HSE06 was 0.58 eV off on average (28% of the gap). That failed our check, as it did no better between like cases than predicting no change. On Si its +1/0 levels were on average 0.31 eV too low (28%), and its 0/−1 levels 0.13 eV too high (12%). On SiC those of a C adatom over a second-layer C, which may not be the measured centre, were 2.01 eV too high (62%). Against 46 measured levels of main-group defects in bulk crystals, placed in the middle of such stacks' channels, HSE06 gave a value for 43, and was 0.13 eV off on average (7% of the gap). That missed our marks, but beat predicting no change between like cases. Against 24 measured levels of transition metals placed likewise, HSE06 was 0.18 eV off on average (13% of the gap). That passed our check. Against 9 measured levels in insulators, which are less surely assigned, HSE06 gave a value for 7, and was 0.54 eV off on average (8% of the insulator's calculated gap), mostly too low. That missed our marks, but beat predicting no change between like cases. Against 36 measured valence offsets at insulators, HSE06 was 0.73 eV off on average (36% of their size), mostly too low. That missed our marks, but beat predicting no change between like cases. HSE06's isotropic hyperfine couplings were a median of 22% from 9 measured ones. That missed our marks, but beat predicting no change between like cases. This stack's HSE06 barrier for holes from Si into amorphous SiO₂, as a mean over its interfaces, is 0.73 eV (16%) under the median of 4 laboratories' measurements. This stack's HSE06 barrier for electrons from the valence edge of Si into amorphous SiO₂, as a mean over its interfaces, is 0.51 eV (12%) under the median of 2 laboratories' measurements. A 4×4 k-mesh moved r²SCAN's formation energies of seven defects by up to 0.03 eV (about 1%) in a stack on Si that is 12 Å wide, and a Si vacancy's by 0.18 eV (about 5%) in one of 11 Å. The search for forms had one round unless the method says two, and it can miss a lower one, above all in a glass. After one round, a harder search put some charge over 0.1 eV lower in r²SCAN in 18 of 70 random defects, by 0.55 eV on average (19% of those formation energies) and up to 1.3. After two, a third round did so in 8 of 50 others, by 0.47 eV on average (23% of those formation energies) and up to 1.0. A state with fewer than two unpaired electrons had our DFT code's light search for lower electronic states, and its standard one lowered none of 180 such states. In 139 defects, VASP's r²SCAN levels on the same structures differed by 0.02 eV on average (0.8% of the first layer's HSE06 gap).", "notes": ["None of the other charges that were tried gave HSE06 a deep level in that range. This cell can't show a shallow level.", "The defect may have further levels in its own layer's wider gap, since a charge whose orbital lies in the bands of Si can't be kept on it here."], "conventions": "Edges, levels and orbitals count from each functional's own valence edge of Si, where that layer comes nearest to the defect. A formation energy has the Fermi level there, and exchanges atoms with Ge and Si. A solid element has its r²SCAN structure, a dense k-mesh, and no spin unless it's Cr, Mn, Fe, Co or Ni. Atoms keep their numbers in the clean stack. The near atoms' places count from the defect's centre, with z across the layers. Each is at its periodic image nearest that, so a bond may cross the cell's edge. An IAO charge is an atom's charge in our DFT code's intrinsic atomic orbitals.", "the_site_in_the_clean_stack_in_HSE06": {"atoms": [{"atom": "Si171", "bonds_angstrom": ["O 1.598", "O 1.620", "O 1.622", "O 1.622"], "bond_angles_degrees": [105.4, 107.6, 109.8, 109.9, 110.7, 113.3], "iao_charge": 1.86}]}, "band_edges_eV": {"HSE06": {"Si": {"valence": 0.0, "conduction": 1.13}, "amorphous SiO₂": {"valence": -3.77, "conduction": 3.71}}, "HISS": {"Si": {"valence": 0.0, "conduction": 1.41}, "amorphous SiO₂": {"valence": -4.27, "conduction": 4.27}}, "TASK": {"Si": {"valence": 0.0, "conduction": 1.0}, "amorphous SiO₂": {"valence": -3.53, "conduction": 4.96}}, "r²SCAN": {"Si": {"valence": 0.0, "conduction": 0.76}, "amorphous SiO₂": {"valence": -3.17, "conduction": 3.19}}, "G₀W₀ from HSE06, in the bulk crystal, on HSE06's scale, with no like correction to the defect's levels": {"known_error": "G₀W₀'s edges aren't shown to be better than the hybrids'. It has no vertex terms or vibrations, its gap of Si is 1.41 eV, or 26% over the 1.12 measured at room temperature, and a start from r²SCAN made seven crystals' gaps 6 to 15% narrower.", "Si": {"valence": -0.55, "conduction": 0.86}}}, "lowest held charges as the Fermi level rises through the gap of Si": {"HSE06": ["0"], "HISS": ["0"], "TASK": ["0"], "r²SCAN": ["0"]}, "charge_states": [{"charge": "0", "formation_energy_eV": {"HSE06": 3.74, "HISS": 3.94, "r²SCAN": 3.83}, "in_HSE06": {"net_spin_moment_mu_B": 0, "atoms": [{"atom": "Ge258", "bonds_angstrom": {"O236": 1.713, "O240": 1.735, "O222": 1.736, "O239": 1.737}, "bond_angles_degrees": [103.0, 107.0, 110.0, 110.0, 111.3, 115.1], "iao_charge": 1.73}], "new_bonds_angstrom": {"O222–Ge258": 1.74, "O236–Ge258": 1.71, "O239–Ge258": 1.74, "O240–Ge258": 1.73}, "largest_move_of_a_host_atom_angstrom": {"within 5 Å": 0.17, "beyond": 0.08}, "included_correction_for_periodic_images_eV": 0.0, "near_atoms_angstrom": {"Ge258": [0.0, 0.0, 0.0], "O236": [0.7, 0.75, -1.37], "O240": [-1.61, 0.63, 0.15], "O222": [0.1, -1.69, -0.39], "O239": [0.95, 0.34, 1.41], "Si170": [0.02, -2.34, -1.88], "Si130": [-2.51, 0.96, 1.46], "O253": [-1.84, 0.05, 2.62], "Si7": [0.76, 1.92, -2.45], "Si164": [2.39, 0.84, 1.97], "O225": [-1.2, -1.57, -2.61], "O214": [3.12, 1.77, 0.88], "O201": [0.16, 3.28, -1.82], "O202": [1.44, -2.3, -2.65], "O194": [-2.57, 2.57, 1.67], "O233": [3.23, -0.44, -2.41], "O190": [-0.11, 1.53, -3.77]}}, "change of HSE06's formation energy in a cell of twice the area, eV": 0.0}], "to_add_to_HSE06's_formation_energies_eV": {"with Si from amorphous SiO₂ that is in equilibrium with the element O": -8.58}, "charges_tried_and_not_held": {"HSE06": {"−1": "an electron lay in the stack's own empty states, wholly or in part"}, "r²SCAN": {"−1": "an electron lay in the stack's own empty states, wholly or in part"}}, "agreement_of_the_functionals": {"formation_energies_of_one_sign": "1 of 1"}, "run_times": ["r²SCAN relaxation in our DFT code (257 atoms): 65 s on 16 vCPUs (AMD EPYC).", "search of the defect's forms with the learned potential PET-MAD, 2 runs (257 atoms): 223 to 309 s each on 16 vCPUs (AMD EPYC).", "r²SCAN single point with a search for lower states in our DFT code (257 atoms): 113 s on 16 vCPUs (AMD EPYC).", "r²SCAN rough single points on the proposed forms in our DFT code, 2 runs (257 atoms): 32 to 120 s each on 16 vCPUs (AMD EPYC 9755, Intel Xeon 6975P-C).", "r²SCAN relaxation in our DFT code, 4 runs (257 atoms): 13 to 21 s each on one H100.", "relaxations with a learned potential, and not DFT, 2 runs (257 atoms): 7 to 14 s each on one shared H100.", "r²SCAN single point with a search for lower states in our DFT code (257 atoms): 12 s on one H100.", "HSE06 relaxation in our DFT code (257 atoms): 22 s on one H200.", "HSE06 single point with a search for lower states in our DFT code (257 atoms): 37 s on one H200.", "HSE06 relaxation in our DFT code, 3 runs (257 to 514 atoms): 16 to 59 s each on one H100.", "HSE06 single point with a search for lower states in our DFT code (257 atoms): 35 s on one H100.", "HISS single point with a search for lower states in our DFT code (257 atoms): 50 s on one H100.", "HISS single point with a search for lower states in our DFT code (257 atoms): 46 s on one H200.", "TASK single point with a search for lower states in our DFT code (257 atoms): 12 s on one H100.", "TASK single point with a search for lower states in our DFT code (257 atoms): 122 s on 16 vCPUs (AMD EPYC).", "HSE06 relaxation in our DFT code (514 atoms): 777 s on 60 vCPUs (Intel Xeon)."]}